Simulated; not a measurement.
{"formula": "SmAsO4", "space_group": "I4_1/a", "property": "phonon spectrum", "method": {"name": "harmonic phonons by finite displacements in r²SCAN", "program": "Our DFT code for the forces and phonopy 4.13 for the interpolation, with our own scripts for the force constants and sums", "known_error": "In our tests of r²SCAN on insulators without moments, the highest optical frequency at Γ, without any longitudinal shift, was typically 1.3% from the measured one (91 crystals) and the entropy at 298 K 1.2% (62), with nine in ten within about 6 and 4%, but one soft polar mode was 30% too low."}, "notes": ["The force constants are from frozen waves at 4 distinct wavevectors, on a superlattice that is at least 10 Å across.", "The LO–TO splitting is from Born charges and ε∞ found by perturbation theory in our DFT code with r²SCAN.", "The optical frequencies at Γ are without the shift of the longitudinal modes.", "The sums over the modes are given whether or not the crystal survives to each temperature, and leave out anharmonicity and thermal expansion.", "The sums also lack the part of the 4f electrons that are held in the core.", "An instability between the calculated wavevectors could be missed, as could a weak one to a uniform strain.", "The Debye temperature is that of a Debye spectrum with the same mean frequency, and can lie far from the usual one, which rests on the sound waves.", "The dispersion's lines are in the reciprocal axes of the conventional cell, and run from Γ up to the wave that doubles the primitive cell. A point with * is interpolated, which is least sure for the lowest branches, and can make a real mode imaginary. At ζ = 0 the longitudinal modes have their shift for that direction.", "Wavevectors q are in the reciprocal axes of the conventional cell.", "Our tests of these vibrations against measurement had no crystal with a partly filled 4f shell in the core.", "The remaining notes are on the crystal's structure and ground state.", "Sm is calculated as trivalent, with its 4f electrons held in the core, so their moment and levels are left out. Its PAW file is pslibrary's, regenerated with an added f projector that was set by agreement with VASP.", "Sm's empty 4f level may really lie below the conduction band, and narrow the gap.", "The gap in r²SCAN is usually too narrow, unless a real 4f level lies inside it."], "structure": {"origin_choice": 2, "cell": {"a": 5.071, "c": 11.456}, "sites": [["Sm", "4a", 0, 0.25, 0.125], ["As", "4b", 0, 0.25, 0.625], ["O", "16f", 0.1395, 0.0023, 0.703]], "relaxed_in": "r²SCAN", "starting_structure": "a calculated one from the Materials Project"}, "values": {"has_imaginary_modes": false, "highest_frequency_cm-1": 891, "optical_frequencies_at_gamma_cm-1": [122, 122, 138, 159, 159, 180, 191, 191, 215, 244, 247, 247, 299, 310, 310, 310, 359, 387, 394, 394, 446, 446, 477, 479, 492, 768, 783, 783, 789, 795, 795, 824, 833], "highest_longitudinal_frequency_at_gamma_cm-1": 891, "frequencies_at_zone_boundary_cm-1": {"q = (0, 0, 1)": [81, 81, 95, 95, 148, 148, 152, 152, 177, 177, 185, 185, 238, 238, 264, 264, 303, 303, 376, 376, 403, 403, 424, 424, 447, 447, 517, 517, 782, 782, 796, 796, 818, 818, 836, 836], "q = (1/2, 1/2, 0)": [93, 93, 104, 104, 134, 134, 162, 162, 207, 207, 215, 215, 220, 220, 278, 278, 303, 303, 337, 337, 388, 388, 438, 438, 462, 462, 481, 481, 766, 766, 796, 796, 829, 829, 837, 837], "q = (1/2, 0, 1/2)": [95, 108, 110, 116, 129, 162, 162, 178, 185, 187, 201, 206, 225, 238, 250, 292, 294, 317, 336, 353, 396, 400, 413, 450, 459, 463, 488, 489, 764, 765, 793, 795, 809, 830, 832, 879]}, "dispersion_cm-1": {"(ζ, 0, 0)": {"ζ = 0": [0, 0, 0, 122, 122, 138, 159, 180, 191, 191, 207, 215, 244, 247, 266, 299, 310, 310, 310, 359, 387, 394, 446, 446, 463, 477, 479, 492, 768, 783, 789, 795, 795, 824, 833, 891], "ζ = 1/2*": [97, 99, 119, 121, 128, 154, 168, 171, 180, 192, 207, 211, 225, 239, 249, 285, 294, 308, 349, 351, 399, 401, 409, 448, 459, 463, 484, 494, 764, 766, 793, 794, 809, 829, 833, 879], "ζ = 1": [81, 81, 95, 95, 148, 148, 152, 152, 177, 177, 185, 185, 238, 238, 264, 264, 303, 303, 376, 376, 403, 403, 424, 424, 447, 447, 517, 517, 782, 782, 796, 796, 818, 818, 836, 836]}, "(ζ, ζ, 0)": {"ζ = 0": [0, 0, 0, 122, 122, 138, 159, 180, 191, 191, 207, 215, 244, 247, 266, 299, 310, 310, 310, 359, 387, 394, 446, 446, 463, 477, 479, 492, 768, 783, 789, 795, 795, 824, 833, 891], "ζ = 1/4*": [61, 75, 114, 126, 130, 135, 172, 179, 187, 191, 203, 206, 235, 254, 261, 277, 293, 319, 330, 357, 363, 416, 424, 448, 463, 473, 477, 484, 770, 773, 791, 793, 805, 830, 830, 878], "ζ = 1/2": [93, 93, 104, 104, 134, 134, 162, 162, 207, 207, 215, 215, 220, 220, 278, 278, 303, 303, 337, 337, 388, 388, 438, 438, 462, 462, 481, 481, 766, 766, 796, 796, 829, 829, 837, 837]}, "(0, 0, ζ)": {"ζ = 0": [0, 0, 0, 122, 122, 138, 159, 159, 191, 191, 207, 215, 244, 247, 247, 299, 310, 310, 359, 365, 387, 394, 394, 446, 446, 477, 492, 535, 783, 783, 789, 795, 795, 824, 833, 853], "ζ = 1/2*": [50, 50, 82, 114, 114, 148, 156, 156, 186, 186, 194, 201, 244, 244, 250, 286, 306, 306, 362, 385, 386, 399, 399, 446, 446, 458, 503, 529, 782, 782, 796, 796, 798, 827, 830, 848], "ζ = 1": [81, 81, 95, 95, 148, 148, 152, 152, 177, 177, 185, 185, 238, 238, 264, 264, 303, 303, 376, 376, 403, 403, 424, 424, 447, 447, 517, 517, 782, 782, 796, 796, 818, 818, 836, 836]}}, "density_of_states": {"bin_width_cm-1": 50, "percent_of_modes": [0, 5, 11, 13, 10, 7, 7, 6, 8, 10, 1, 0, 0, 0, 0, 11, 9, 2]}, "mean_frequency_cm-1": 392, "mean_frequency_by_element_cm-1": {"Sm": 142, "As": 334, "O": 470}, "debye_temperature_of_the_mean_frequency_K": 753, "widest_gap_cm-1": 221, "branch_groups": [{"branches": 28, "range_cm-1": [0, 535], "kinetic_energy_percent": {"O": 61, "Sm": 21, "As": 17}}, {"branches": 8, "range_cm-1": [756, 891], "kinetic_energy_percent": {"O": 86, "As": 14}}], "zero_point_energy_meV_per_atom": 73.0, "vibrational_free_energy_meV_per_atom": {"50 K": 73, "100 K": 71, "200 K": 63, "298 K": 47, "600 K": -36, "1000 K": -201}, "vibrational_entropy_J_per_K_mol_atoms": {"50 K": 1.1, "100 K": 4.5, "200 K": 12.2, "298 K": 18.7, "600 K": 33.2, "1000 K": 45.2}, "isochoric_heat_capacity_J_per_K_mol_atoms": {"50 K": 2.7, "100 K": 7.7, "200 K": 14.5, "298 K": 18.3, "600 K": 22.7, "1000 K": 24.1}, "isochoric_specific_heat_at_298_K_J_per_g_K": 0.379, "mean_on_site_force_constant_N_per_m": {"Sm": 218, "As": 753, "O": 260}, "rms_displacement_along_one_axis_at_298_K_Å": {"Sm": 0.064, "As": 0.058, "O": 0.08}, "rms_displacement_along_one_axis_at_0_K_Å": {"Sm": 0.031, "As": 0.033, "O": 0.055}, "rms_displacement_by_axis_at_298_K_Å": {"Sm": {"c": 0.061, "perpendicular to c": 0.065}, "As": {"c": 0.063, "perpendicular to c": 0.056}, "O": {"c": 0.08, "perpendicular to c": 0.08}}}, "measured": ["Measured on SmAsO4 (I41/amd): highest zone-centre phonon 879 cm⁻¹ (polarised Raman)."], "ground_state": {"method": "r²SCAN", "program": "our DFT code", "energy_above_hull_meV_per_atom": 0, "magnetic_order_without_4f_moments": "none"}, "notes_on_the_results": {"notes": ["The zone's boundary is listed only where a wave doubles the cell. The softest mode there has 73% of its kinetic energy on Sm, 15% on As and 11% on O, and moves the atoms mostly perpendicular to c. Sm moves furthest."]}, "run_times": {"this_property": ["Our DFT code, r²SCAN single point, 43 runs: from 9 s (12 atoms, 72 k-points) to 38 s (24 atoms, 36 k-points) on 4 vCPUs, summing to 21 min.", "Our DFT code, r²SCAN DFPT permittivity and Born charges with their ground state (12 atoms, 75 k-points, 144-point k-mesh for the field's response in a reduced basis, 384-point k-mesh for the sum of the electric susceptibility): 3.3 min on 4 vCPUs (Intel Xeon 6975P-C).", "phonopy, phonon spectrum and thermal properties from given force constants (12 atoms): 5 s on 4 vCPUs (AMD EPYC).", "phonopy, phonon density of states from given force constants (12 atoms): 3 s on 4 vCPUs (AMD EPYC).", "phonopy, phonon dispersion from given force constants (12 atoms): 1 s on 4 vCPUs (AMD EPYC).", "Together these used 99 vCPU-minutes."]}}